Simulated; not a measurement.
{"formula": "HfTiFe2Rh2Al2", "space_group": "P-4m2", "property": "band gap under pressure", "method": {"name": "r²SCAN, from cells of slightly less and more volume with the shape and atoms relaxed, at 0 K", "program": "dft", "known_error": "In our tests of r²SCAN on nine mostly stiff crystals without moments, the gap's dE/d ln V was on average 1.0 eV from the measured one and its dE/dP 7 meV per GPa, though a soft crystal's error per GPa can be many times that."}, "notes": ["The slopes leave out spin–orbit coupling, which can change them.", "The remaining notes are on the crystal's structure and ground state.", "r²SCAN puts the magnetic metals Cr, Fe and Co too low in energy beside many of their compounds, so one that has been made can seem unstable, most of all where that element is among its competing phases.", "In an intermetallic compound, boride, carbide or silicide of a transition metal, the gap in r²SCAN can be too wide as well as too narrow."], "caution": "Some of these results are doubtful; see the notes after them.", "structure": {"cell": {"a": 4.258, "c": 6.036}, "sites": [["Hf", "1a", 0, 0, 0], ["Ti", "1c", 0.5, 0.5, 0.5], ["Fe", "2g", 0, 0.5, 0.2594], ["Rh", "2g", 0, 0.5, 0.7417], ["Al", "1b", 0.5, 0.5, 0], ["Al", "1d", 0, 0, 0.5]], "relaxed_in": "r²SCAN", "starting_structure": "a calculated one from the Open Quantum Materials Database"}, "values": {"gap_slope_with_pressure_meV_per_GPa": 3.7, "gap_slope_with_log_volume_eV": -0.75, "least_direct_gap_slope_with_log_volume_eV": -0.84, "hydrostatic_bulk_modulus_GPa": 205}, "ground_state": {"method": "r²SCAN", "program": "dft", "energy_above_hull_meV_per_atom": 38, "band_gap_eV": 0.34, "band_gap_with_spin_orbit_eV": 0.32, "magnetic_order": "none"}, "notes_on_the_results": {"notes": ["With 1% less and more volume (steps of 0.01 in ln V), and the shape and atoms relaxed, the pressure changes by +2.09 and −2.01 GPa, which is a bulk modulus of 205 GPa. Each 1% of volume changes a by 0.33% and c by 0.33%.", "The r²SCAN gap changes by +8 meV when squeezed and by −7 meV when stretched, so dE/d ln V is −0.75 eV and dE/dP is 3.7 meV per GPa.", "The least direct gap changes by +8 meV when squeezed and by −8 meV when stretched, so its dE/d ln V is −0.84 eV and its dE/dP is 4.1 meV per GPa.", "A slope of under 1 eV in the volume is within the method's error, so even its sign is unsure."]}, "run_times": {"this_property": ["r²SCAN relaxation in a fixed cell, 5 runs (8 atoms, 360 k-points): from 17 s (1 step) to 32 s (3 steps) on 4 vCPUs (Intel Xeon), summing to 2.1 min.", "r²SCAN single point with band energies, 3 runs (8 atoms, 192 k-points): from 17 s to 20 s (both of those: bands at 66 k-points) on 4 vCPUs (Intel Xeon), summing to 54 s.", "Together these used 12 vCPU-minutes."]}}